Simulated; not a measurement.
{"formula": "Ba3Cu2Al2F16", "space_group": "P2_1", "property": "electronic permittivity and Born charges", "method": {"name": "HSE06 perturbation theory, with the ions held, on the structure from r²SCAN, in its magnetic order", "program": "dft", "known_error": "In our tests of HSE06 on 15 magnetic insulators, beside four in which it gave no value or didn't finish, the electronic permittivity was typically 6% from the measured one, and no crystal's mean error was much over 10%, except in two compounds of Eu, whose values were 20 and 51% too high."}, "notes": ["The indices and the reflectance, at normal incidence, hold well below the gap and above the vibrations, and the polarisability is by Clausius and Mossotti's relation. A single permittivity is a mean over directions, and the single index and the reflectance follow from the mean electronic permittivity. The principal indices are listed lowest first, and the birefringence is their spread.", "Tensors have x along a and y in the plane of a and b, and a Born tensor is that of the atom at its site's listed position, with a row for each direction of the field. An element's sites are numbered in the structure's order.", "The structure's stability wasn't tested in HSE06.", "The remaining notes are on the crystal's structure and ground state.", "r²SCAN can choose the wrong magnetic order, or give one to a crystal that really has none."], "caution": "The crystal's structure or ground state is in some doubt; see the notes after the results.", "structure": {"cell": {"a": 7.342, "b": 5.305, "c": 15.983, "beta": 96.51}, "sites": [["Ba", "2a", 0.165, 0, 0.1146], ["Ba", "2a", 0.2532, 0.0716, 0.53], ["Ba", "2a", 0.3111, 0.019, 0.8163], ["Cu", "2a", 0.2157, 0.5481, 0.3047], ["Cu", "2a", 0.4375, 0.0726, 0.3291], ["Al", "2a", 0.0804, 0.5816, 0.6593], ["Al", "2a", 0.33, 0.5256, 0.9755], ["F", "2a", 0.0337, 0.3868, 0.3663], ["F", "2a", 0.0518, 0.6318, 0.2099], ["F", "2a", 0.0571, 0.6328, 0.7675], ["F", "2a", 0.1022, 0.56, 0.5464], ["F", "2a", 0.1379, 0.9282, 0.3623], ["F", "2a", 0.1435, 0.7358, 0.9471], ["F", "2a", 0.1851, 0.2585, 0.956], ["F", "2a", 0.2089, 0.2995, 0.678], ["F", "2a", 0.2925, 0.7644, 0.6707], ["F", "2a", 0.3015, 0.5362, 0.0841], ["F", "2a", 0.367, 0.2534, 0.2307], ["F", "2a", 0.3893, 0.3945, 0.3894], ["F", "2a", 0.4001, 0.5148, 0.8727], ["F", "2a", 0.4057, 0.7614, 0.2632], ["F", "2a", 0.4699, 0.8206, 0.9925], ["F", "2a", 0.4997, 0.4195, 0.5674]], "relaxed_in": "r²SCAN", "starting_structure": "a measured one from the Crystallography Open Database"}, "values": {"electronic_permittivity": 2.26, "refractive_index": 1.5, "principal_refractive_indices": [1.494, 1.504, 1.509], "birefringence": 0.015, "reflectance_below_the_gap": 0.04, "electronic_polarisability_Å3_per_formula_unit": 21.8, "electronic_permittivity_tensor": [[2.24, 0, 0.02], [0, 2.26, 0], [0.02, 0, 2.27]], "born_charges_e": [{"site": "Ba1", "mean": 2.66, "tensor": [[2.57, -0.03, 0.02], [-0.01, 2.61, 0.01], [0.01, -0.01, 2.81]]}, {"site": "Ba2", "mean": 2.66, "tensor": [[2.67, 0.08, -0.03], [0.09, 2.53, 0.06], [-0.02, 0.08, 2.79]]}, {"site": "Ba3", "mean": 2.67, "tensor": [[2.67, -0.01, -0.01], [-0.01, 2.65, -0.01], [0.01, 0.01, 2.68]]}, {"site": "Cu1", "mean": 2.09, "tensor": [[2.19, -0.01, 0.07], [-0.02, 2.14, -0.3], [0.08, -0.21, 1.93]]}, {"site": "Cu2", "mean": 2.05, "tensor": [[1.8, 0.04, 0.1], [0.01, 2.27, 0.03], [0.08, -0.1, 2.08]]}, {"site": "Al1", "mean": 2.88, "tensor": [[2.99, -0.04, 0.07], [-0.01, 2.92, -0.02], [-0.02, 0.1, 2.72]]}, {"site": "Al2", "mean": 2.9, "tensor": [[2.84, -0.02, 0.05], [-0.02, 2.91, 0.03], [0.06, 0, 2.95]]}, {"site": "F1", "mean": -1.07, "tensor": [[-1.19, -0.29, 0.2], [-0.25, -1.15, 0.03], [0.22, 0.07, -0.88]]}, {"site": "F2", "mean": -1.13, "tensor": [[-1.23, -0.07, -0.24], [-0.1, -0.98, 0.23], [-0.24, 0.26, -1.19]]}, {"site": "F3", "mean": -1.1, "tensor": [[-1.06, -0.13, 0.17], [-0.14, -0.96, -0.01], [0.16, -0.05, -1.28]]}, {"site": "F4", "mean": -1.15, "tensor": [[-1.09, 0.06, -0.04], [0.03, -1.14, -0.03], [-0.05, -0.05, -1.21]]}, {"site": "F5", "mean": -1.12, "tensor": [[-1.29, 0.14, -0.03], [0.17, -1.09, -0.13], [-0.01, -0.12, -0.99]]}, {"site": "F6", "mean": -1.12, "tensor": [[-1.24, 0.02, -0.12], [-0.02, -1.03, -0.01], [-0.13, 0, -1.09]]}, {"site": "F7", "mean": -1.12, "tensor": [[-1.05, -0.09, 0], [-0.08, -1.14, -0.02], [0, -0.03, -1.17]]}, {"site": "F8", "mean": -1.12, "tensor": [[-0.98, 0.22, -0.02], [0.23, -1.24, 0.12], [-0.01, 0.07, -1.15]]}, {"site": "F9", "mean": -1.18, "tensor": [[-1.38, -0.02, -0.03], [-0.06, -1.07, -0.02], [-0.01, -0.05, -1.08]]}, {"site": "F10", "mean": -1.11, "tensor": [[-0.93, 0.08, 0.06], [0.07, -1.15, -0.06], [0.05, -0.05, -1.25]]}, {"site": "F11", "mean": -1.13, "tensor": [[-0.96, -0.06, -0.09], [0, -1.12, -0.02], [-0.1, 0, -1.3]]}, {"site": "F12", "mean": -1.08, "tensor": [[-1.02, 0.21, -0.19], [0.16, -1.19, 0.02], [-0.19, 0.03, -1.04]]}, {"site": "F13", "mean": -1.11, "tensor": [[-0.96, 0.01, 0.09], [0.01, -1.18, -0.01], [0.13, -0.01, -1.18]]}, {"site": "F14", "mean": -1.1, "tensor": [[-1.08, -0.14, 0.12], [-0.19, -1.33, -0.15], [0.1, -0.18, -0.89]]}, {"site": "F15", "mean": -1.12, "tensor": [[-1.17, -0.37, -0.13], [-0.39, -1.23, -0.11], [-0.13, -0.1, -0.95]]}, {"site": "F16", "mean": -1.14, "tensor": [[-1.09, -0.34, -0.03], [-0.31, -1.03, -0.21], [0.03, -0.24, -1.3]]}]}, "ground_state": {"method": "r²SCAN", "program": "dft", "energy_above_hull_meV_per_atom": 0, "magnetic_order": "ferrimagnetic"}, "notes_on_the_results": {"notes": ["The remaining notes are on the crystal's structure and ground state.", "Its opposed Cu moments are equal, as in an antiferromagnet, and it counts as ferrimagnetic only because no symmetry relates their sites.", "Without a U, the gap in r²SCAN of a compound with moments on an open d shell can be several times too narrow."]}, "run_times": {"this_property": ["HSE06 single point (46 atoms, 8 k-points, spin-polarised): 1.9 min on 16 vCPUs (AMD EPYC).", "HSE06 DFPT permittivity and Born charges with their ground state (46 atoms, 8 k-points, further k-points of its own for the field's response, spin-polarised): 13 min on 32 vCPUs (AMD EPYC).", "Together these used 7.3 vCPU-hours."]}}